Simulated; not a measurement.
{"formula": "LiMo6S8", "space_group": "R-3", "property": "relaxed structure and formation energy", "method": {"name": "r²SCAN", "program": "dft", "known_error": "On compounds other than oxides and halides in our tests, it missed measured formation enthalpies by 0.06 eV per atom and volumes by 1.6% on average. Its competing phases and elements may have used one too. Put on one zero, their energies agreed within 0.13 meV per atom in nine of ten, but about one magnetic run in fifty ended in another state."}, "notes": ["A learned potential took the relaxation's first steps, and DFT finished it. No distortion of lower symmetry was looked for, except any that an order of spins or orbitals brings, so the crystal may be unstable against one.", "The hull is built from a list of measured and predicted phases of these elements, in the same method. Most of those were relaxed by a learned potential and then loosely by DFT, which in a few left the potential's cell as it was.", "In our tests the cohesive energies of 22 transition metals missed by 0.4 eV per atom on average, and a compound carries its elements' errors in proportion.", "The states at the Fermi level are averaged over about 0.1 eV.", "A label such as S1 counts that element's sites, in the structure's order.", "The formation energy is relative to bcc Li, bcc Mo and orthorhombic S₈.", "A real form can lie above another if it is made at high pressure or temperature. DFT can also misrank two forms, as r²SCAN puts rutile above anatase, and hcp Co above bcc."], "values": {"formation_energy_eV_per_atom": -0.883, "energy_above_hull_meV_per_atom": 28, "cohesive_energy_eV_per_atom": 4.82, "band_gap_eV": 0.0, "states_at_fermi_level_per_eV_per_atom": 0.52, "unenhanced_sommerfeld_coefficient_mJ_per_K2_per_mol_of_atoms": 1.23, "density_g_per_cm3": 5.1, "volume_Å3_per_atom": 18.23, "magnetic_order": "none", "dimensions_of_bonding": 3, "is_polar": false, "nearest_neighbours_Å": {"Li–S": 2.41, "Mo–S": 2.42}, "neighbours": {"Li": "8 S (2 at 2.41 and 6 at 3.21 Å, the nearest two 180° apart) [distorted LiS₈ cube]", "Mo": "5 S at 2.42 to 2.47 Å and 5 Mo (2 at 2.68, 2 at 2.80 and 1 at 3.20 Å)", "S1": "1 Li at 2.41 Å and 3 Mo at 2.42 Å", "S2": "4 Mo (1 at 2.43, 1 at 2.44 and 2 at 2.47 Å) and 1 Li at 3.21 Å"}, "lowest_mixture_of_other_formulas": [{"formula": "MoS2", "space_group": "P6_3/mmc", "share_of_atoms": 0.6, "formation_energy_eV_per_atom": -0.977, "structure_is_from": "the Materials Project"}, {"formula": "Li2Mo3S4", "space_group": "P1", "share_of_atoms": 0.3, "formation_energy_eV_per_atom": -1.083, "structure_is_from": "the Materials Project"}, {"formula": "Mo", "share_of_atoms": 0.1}], "energy_above_that_mixture_meV_per_atom": 28}, "measured": ["Measured: band gap 0 eV (a metal, no gap)."], "structure": {"cell": {"a": 9.334, "c": 10.873}, "sites": [["Li", "3a", 0, 0, 0], ["Mo", "18f", 0.0139, 0.1723, 0.3928], ["S", "6c", 0, 0, 0.2213], ["S", "18f", 0.018, 0.3805, 0.2499]], "relaxed_in": "r²SCAN", "before_relaxation": {"source": "a calculated one from the Materials Project", "space_group": "R-3", "cell": {"a": 9.382, "c": 10.888}, "sites": [["Li", "3a", 0, 0, 0], ["Mo", "18f", 0.0161, 0.1752, 0.3916], ["S", "6c", 0, 0, 0.2209], ["S", "18f", 0.0185, 0.3838, 0.2511]]}}, "notes_on_the_results": {"notes": ["Another structure of this formula, one from the Materials Project in space group P-1, lies 6 meV per atom below the crystal. That structure has a formation energy of −0.889 eV per atom and 18.3 Å³ per atom, and is listed with 30 atoms in its primitive cell. On its own mesh of k-points, that structure's gap is zero in r²SCAN.", "The relaxed crystal is itself among the listed phases, one from the Materials Project, and the Materials Project or the COD lists a sample in its space group.", "No lower state came from starting with parallel or opposed spins. The first, coarse run had moments, which died in the relaxation."]}, "run_times": {"relaxation_and_ground_state": ["r²SCAN single point, 2 runs (15 atoms): 10 s (128 k-points, light settings) and 13 s (54 k-points, spin-polarised) on 4 vCPUs (AMD EPYC).", "r²SCAN single point, 9 runs: from 7 s to 23 s (both of those: 15 atoms, 128 k-points, spin-polarised, light settings) on 16 vCPUs (AMD EPYC), summing to 1.8 min.", "r²SCAN relaxation, 2 runs (15 atoms, 128 k-points, spin-polarised, 7 steps): 22 s each on 16 vCPUs (AMD EPYC).", "r²SCAN single point with band energies (15 atoms, 196 k-points, bands at 148 k-points): 10 s on 16 vCPUs (AMD EPYC).", "Together these used 44 vCPU-minutes."]}}